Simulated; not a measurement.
{"material": "amorphous SiO₂/largely crystalline HfO₂ with an oxide layer of 75% P and 25% La", "family": "dipole layers between amorphous silica and largely crystalline hafnia", "design": {"dopant": "La", "codopant": "P", "share": 75}, "added_cations_1e14_per_cm2": {"La": 1.81, "P": 5.44}, "method": "Learned potentials made this structure. NEP89 quenched the two films, and PET-MAD relaxed them, and then, with every mass set to 25 u, melted the middle of the stack at 5000 K, held it at 3200 K for 4.5 ps, cooled it to 1400 K in 9 ps and then to 100 K, and relaxed it. r²SCAN at 500 eV (PAW, Γ point, dipole correction) then relaxed it for up to 12 steps, towards 0.12 eV/Å. Atoms tagged 0 stayed where the potentials put them, and those tagged 2 moved as one body. The undoped stacks' and crystalline oxides' values were calculated beforehand in the DFT code, with the same PAW files. A threshold shift is the vacuum step of a blank, which is the same stack with a layer of HfO₂, less this stack's. In trials with P alone, no chain of bonds joined the silica to the hafnia in 3 of 16 cells. The shift of such a cell is that of two separate faces with the oxide between them, and not of a bonded gate stack.", "check_against_measurements": "This method missed its check: for six elements, differences between mean shifts were 0.32 V off, where 0.25 was allowed and predicting no change gives 0.44. That supports a large change's direction, and not its size. The other quantities are unchecked. No measured shift was compared for P.", "limits": "There is no silicon channel, gate metal or fixed charge, and the layer was put at the interface by hand. The potentials have no explicit long-range electrostatics. PET-MAD's energies favour large dipoles more than r²SCAN's do, so it probably exaggerates differences between layers. The slab's free faces can set its gap. The melt's height is fixed by an assumed volume for each oxide, which the added thickness mostly repeats.", "note": "This is one small glass. Its step scatters from glass to glass by 0.6 to 1.2 V, depending on the layer, so only the mean of many is a prediction. A state's shares are as the DFT code divides it among the atoms, and another division would give other shares.", "zero_of_the_shifts": "The blank only adds HfO₂ to HfO₂, which should shift nothing, yet its vacuum step lies 0.26 ± 0.05 V from that of the stack with no layer, for an unknown cause. So the zero of these shifts is unsure by about that much, and those from the blank were mostly more negative than the measured ones.", "threshold_shift_of_all_cells_V": {"mean": -0.51, "standard_error": 0.103, "cells": 127, "mean_from_the_stack_with_no_layer": -0.246}, "r2SCAN": {"vacuum_step_hafnia_less_silica_eV": -2.604, "slab_gap_eV": 3.391, "highest_filled_state_shares": {"Si": 0.03, "O": 0.94, "Hf": 0.0, "La": 0.02, "P": 0.01}, "lowest_empty_state_shares": {"Si": 0.0, "O": 0.4, "Hf": 0.6, "La": 0.0, "P": 0.0}, "threshold_shift_V": 1.983, "largest_force_left_eV_per_angstrom": 0.087, "dopants": {"La": {"effective_coordination_number": 5.23, "oxygen_bond_angstrom": 2.428, "share_of_its_oxygens_on_Si": 0.31, "share_of_its_oxygens_on_Hf": 0.38}, "P": {"effective_coordination_number": 3.87, "oxygen_bond_angstrom": 1.534, "share_of_its_oxygens_on_Si": 0.23, "share_of_its_oxygens_on_Hf": 0.41}}, "Si_O_Si_bridges": 43, "oxygens_on_one_Si": 10, "O_O_bonds": 0}, "structure_from_the_learned_potentials": {"cell_angstrom": [10.5, 10.5, 31.0], "elements": "Si O O Si Si O O O O Si O O O Si O Si O Si O O O O Si O Si Si Si Si O O Si O O O Si Si Si Si O O O O Si O O O Si O O O O O O O O Si O O O O O O O O O Si O Si O Si O Si O O O Hf O O Hf O Hf Hf Hf O O Hf Hf O Hf O O O Hf O Hf O O O O O Hf Hf O O Hf O Hf O O O O O O Hf Hf O O Hf O O O O O Hf O Hf O O O Hf O Hf O O O Hf Hf O O Hf O O O O La O O O O O O O O La O P O O O O P P P O O O P P O O", "tags": "01111010111010101101110001110011001101001000010100111111110111100010000121221121212121122221121111212221221111211112212212112222221221121211212111111111111111111111111111", "positions_angstrom": [[6.169, 8.598, 8.837], [0.968, 0.014, 11.654], [9.721, 3.199, 9.947], [10.046, 10.013, 11.135], [8.265, 6.165, 14.907], [3.147, 6.063, 7.078], [3.364, 5.456, 10.786], [7.966, 6.501, 6.334], [5.418, 8.136, 10.191], [8.169, 8.177, 12.516], [7.66, 4.884, 14.1], [3.481, 0.656, 8.497], [7.608, 2.464, 13.285], [1.668, 5.991, 7.768], [6.621, 8.59, 12.487], [1.436, 3.488, 6.468], [2.811, 2.828, 16.921], [1.477, 1.311, 12.532], [7.749, 8.847, 9.028], [1.49, 4.452, 15.359], [5.036, 1.315, 10.503], [1.736, 7.225, 11.925], [9.06, 3.06, 6.814], [9.16, 4.525, 7.459], [2.323, 1.757, 8.685], [10.351, 3.783, 11.304], [4.305, 5.185, 12.07], [1.9, 6.119, 10.758], [2.502, 4.258, 5.455], [5.231, 5.897, 5.678], [8.888, 7.903, 9.708], [9.123, 4.278, 12.259], [0.892, 1.212, 9.207], [1.892, 6.64, 9.248], [5.406, 7.78, 11.773], [10.41, 4.337, 15.609], [6.396, 6.218, 6.822], [2.815, 7.338, 13.182], [6.425, 4.864, 7.759], [9.197, 1.808, 7.848], [8.44, 7.461, 13.959], [5.918, 7.503, 7.677], [6.14, 3.351, 7.182], [2.119, 2.193, 7.133], [5.834, 2.175, 8.251], [2.945, 2.752, 9.85], [3.899, 4.96, 6.105], [4.053, 8.213, 12.529], [10.445, 3.09, 5.874], [4.702, 3.563, 6.433], [2.146, 7.99, 14.463], [3.046, 1.528, 12.216], [0.703, 5.073, 10.956], [0.707, 2.655, 12.034], [3.45, 5.795, 13.328], [3.926, 2.333, 11.134], [4.602, 3.596, 11.927], [9.19, 0.678, 10.38], [7.493, 2.953, 6.299], [3.867, 5.305, 16.163], [8.423, 7.297, 11.162], [10.183, 8.81, 10.052], [1.138, 0.98, 14.026], [9.209, 6.753, 8.665], [0.376, 6.528, 6.847], [5.028, 0.92, 8.916], [9.223, 9.433, 12.459], [9.854, 1.72, 9.33], [5.696, 10.062, 8.416], [9.309, 6.097, 7.217], [1.32, 4.409, 7.828], [2.598, 4.441, 16.55], [7.407, 10.129, 23.727], [9.333, 8.78, 21.834], [2.153, 2.393, 25.492], [5.657, 3.764, 24.017], [7.34, 3.668, 19.885], [5.414, 10.301, 18.248], [3.909, 6.348, 25.12], [2.203, 8.73, 21.695], [2.157, 3.763, 24.019], [5.798, 9.678, 20.097], [9.156, 9.015, 24.02], [9.259, 0.953, 21.914], [5.66, 5.203, 25.543], [7.623, 2.387, 21.448], [0.272, 7.276, 21.468], [7.405, 7.603, 23.536], [0.409, 6.35, 25.12], [0.404, 7.602, 23.535], [9.157, 7.644, 25.493], [5.625, 8.599, 21.901], [2.533, 10.01, 20.026], [5.658, 10.453, 25.542], [5.516, 4.559, 19.973], [8.256, 10.409, 18.25], [10.33, 8.499, 17.2], [9.165, 3.579, 21.984], [2.154, 7.643, 25.495], [0.346, 3.902, 19.84], [2.156, 9.014, 24.021], [7.408, 6.349, 25.119], [3.902, 7.602, 23.536], [10.193, 3.757, 17.066], [0.407, 1.1, 25.117], [0.407, 10.127, 23.729], [0.221, 2.39, 21.366], [5.904, 6.07, 21.272], [7.003, 0.673, 20.646], [0.344, 9.724, 19.477], [0.403, 2.351, 23.533], [3.799, 3.414, 19.846], [9.399, 1.874, 19.753], [9.085, 3.597, 18.653], [7.531, 7.282, 21.51], [9.157, 10.453, 25.543], [3.9, 2.351, 23.534], [2.184, 4.746, 19.909], [0.408, 4.879, 23.73], [2.158, 10.452, 25.544], [2.103, 3.521, 21.851], [5.654, 2.394, 25.488], [2.031, 6.184, 21.365], [3.898, 7.284, 21.357], [2.16, 5.201, 25.545], [3.907, 1.1, 25.118], [9.154, 2.394, 25.489], [3.907, 4.878, 23.73], [5.654, 7.644, 25.491], [9.157, 3.765, 24.017], [8.356, 5.638, 18.285], [7.408, 1.101, 25.116], [3.906, 10.127, 23.73], [1.835, 1.096, 21.106], [4.069, 8.55, 19.819], [5.656, 9.015, 24.019], [3.67, 2.181, 21.458], [7.402, 2.354, 23.533], [5.595, 3.214, 21.77], [8.921, 10.308, 20.268], [9.158, 5.203, 25.543], [9.154, 6.194, 21.442], [7.408, 4.88, 23.727], [7.573, 8.676, 20.092], [0.464, 9.634, 15.022], [2.936, 0.974, 18.581], [7.208, 6.363, 16.143], [2.083, 5.143, 17.945], [1.824, 0.473, 16.462], [9.645, 3.398, 14.507], [2.114, 8.633, 18.308], [9.735, 5.817, 15.451], [5.616, 6.153, 11.939], [4.006, 7.163, 17.374], [8.006, 2.265, 17.429], [5.359, 10.365, 16.737], [4.314, 1.017, 16.421], [4.94, 9.082, 16.11], [0.303, 7.279, 19.404], [4.278, 0.398, 20.851], [0.581, 8.478, 18.474], [2.872, 1.299, 17.095], [7.035, 6.116, 17.701], [9.163, 0.487, 15.962], [5.975, 5.005, 17.986], [6.724, 0.424, 16.252], [8.438, 3.628, 13.517], [8.151, 0.798, 17.012], [3.938, 5.968, 19.732], [6.361, 7.382, 18.196]]}, "structure_after_r2SCAN": {"cell_angstrom": [10.5, 10.5, 31.0], "elements": "Si O O Si Si O O O O Si O O O Si O Si O Si O O O O Si O Si Si Si Si O O Si O O O Si Si Si Si O O O O Si O O O Si O O O O O O O O Si O O O O O O O O O Si O Si O Si O Si O O O Hf O O Hf O Hf Hf Hf O O Hf Hf O Hf O O O Hf O Hf O O O O O Hf Hf O O Hf O Hf O O O O O O Hf Hf O O Hf O O O O O Hf O Hf O O O Hf O Hf O O O Hf Hf O O Hf O O O O La O O O O O O O O La O P O O O O P P P O O O P P O O", "tags": "01111010111010101101110001110011001101001000010100111111110111100010000121221121212121122221121111212221221111211112212212112222221221121211212111111111111111111111111111", "positions_angstrom": [[6.169, 8.598, 8.837], [0.922, -0.014, 11.768], [9.728, 3.199, 9.95], [10.02, 9.996, 11.176], [8.428, 5.994, 14.928], [3.147, 6.063, 7.078], [3.36, 5.428, 10.781], [7.966, 6.501, 6.334], [5.46, 8.13, 10.212], [8.208, 8.06, 12.527], [7.805, 4.642, 14.265], [3.481, 0.656, 8.497], [7.89, 2.227, 13.402], [1.668, 5.991, 7.768], [6.66, 8.475, 12.56], [1.436, 3.488, 6.468], [3.074, 2.703, 16.921], [1.512, 1.307, 12.555], [7.749, 8.847, 9.028], [1.725, 4.383, 15.432], [5.061, 1.296, 10.5], [1.765, 7.201, 11.94], [9.06, 3.06, 6.814], [9.16, 4.525, 7.459], [2.323, 1.757, 8.685], [10.379, 3.763, 11.303], [4.32, 5.14, 12.046], [1.903, 6.11, 10.754], [2.502, 4.258, 5.455], [5.231, 5.897, 5.678], [8.889, 7.901, 9.704], [9.182, 4.192, 12.33], [0.892, 1.212, 9.207], [1.892, 6.64, 9.248], [5.452, 7.723, 11.777], [10.638, 4.239, 15.64], [6.396, 6.218, 6.822], [2.867, 7.282, 13.173], [6.425, 4.864, 7.759], [9.197, 1.808, 7.848], [8.518, 7.239, 13.909], [5.918, 7.503, 7.677], [6.14, 3.351, 7.182], [2.119, 2.193, 7.133], [5.834, 2.175, 8.251], [2.964, 2.749, 9.843], [3.899, 4.96, 6.105], [4.097, 8.159, 12.526], [10.445, 3.09, 5.874], [4.702, 3.563, 6.433], [2.242, 7.929, 14.478], [3.068, 1.458, 12.169], [0.698, 5.076, 10.971], [0.764, 2.638, 12.006], [3.483, 5.74, 13.322], [3.94, 2.301, 11.117], [4.61, 3.554, 11.924], [9.206, 0.682, 10.406], [7.493, 2.953, 6.299], [4.133, 5.192, 16.19], [8.434, 7.241, 11.138], [10.177, 8.81, 10.078], [1.269, 1.055, 14.084], [9.209, 6.753, 8.665], [0.376, 6.528, 6.847], [5.028, 0.92, 8.916], [9.207, 9.357, 12.48], [9.854, 1.72, 9.33], [5.696, 10.062, 8.416], [9.309, 6.097, 7.217], [1.32, 4.409, 7.828], [2.863, 4.325, 16.587], [7.765, 10.026, 23.825], [9.671, 8.686, 21.948], [2.511, 2.29, 25.591], [6.015, 3.662, 24.115], [7.691, 3.62, 20.0], [5.785, 10.249, 18.372], [4.267, 6.246, 25.218], [2.562, 8.65, 21.791], [2.515, 3.66, 24.118], [6.151, 9.603, 20.207], [9.514, 8.912, 24.118], [9.638, 0.863, 22.014], [6.018, 5.1, 25.642], [7.986, 2.311, 21.532], [0.6, 7.181, 21.552], [7.764, 7.5, 23.634], [0.767, 6.247, 25.218], [0.762, 7.499, 23.634], [9.515, 7.542, 25.591], [5.977, 8.516, 22.008], [2.883, 9.932, 20.095], [6.017, 10.35, 25.641], [5.859, 4.476, 20.075], [8.607, 10.33, 18.374], [10.706, 8.473, 17.258], [9.531, 3.493, 22.093], [2.512, 7.54, 25.593], [0.697, 3.79, 19.915], [2.514, 8.911, 24.119], [7.767, 6.247, 25.217], [4.26, 7.499, 23.635], [10.449, 3.649, 17.108], [0.765, 0.998, 25.216], [0.765, 10.025, 23.828], [0.575, 2.303, 21.454], [6.243, 5.993, 21.37], [7.36, 0.581, 20.782], [0.692, 9.696, 19.541], [0.761, 2.249, 23.632], [4.153, 3.311, 19.938], [9.693, 1.81, 19.885], [9.407, 3.513, 18.73], [7.871, 7.196, 21.606], [9.515, 10.35, 25.641], [4.258, 2.249, 23.632], [2.533, 4.634, 19.985], [0.767, 4.776, 23.828], [2.516, 10.349, 25.642], [2.459, 3.445, 21.951], [6.012, 2.292, 25.587], [2.344, 6.102, 21.419], [4.229, 7.207, 21.438], [2.518, 5.099, 25.643], [4.265, 0.998, 25.216], [9.512, 2.292, 25.587], [4.265, 4.775, 23.828], [6.013, 7.541, 25.589], [9.515, 3.663, 24.116], [8.655, 5.524, 18.32], [7.766, 0.998, 25.214], [4.264, 10.025, 23.828], [2.194, 1.027, 21.184], [4.432, 8.468, 19.916], [6.014, 8.913, 24.117], [4.019, 2.098, 21.553], [7.76, 2.251, 23.631], [5.945, 3.138, 21.875], [9.269, 10.221, 20.371], [9.516, 5.1, 25.641], [9.49, 6.102, 21.552], [7.766, 4.778, 23.826], [7.92, 8.586, 20.192], [0.724, 9.645, 15.027], [3.234, 0.866, 18.612], [7.429, 6.255, 16.21], [2.419, 5.008, 18.024], [2.313, 0.281, 16.407], [9.899, 3.298, 14.533], [2.449, 8.488, 18.468], [9.914, 5.697, 15.472], [5.639, 6.092, 11.908], [4.326, 7.017, 17.432], [8.249, 2.18, 17.593], [5.712, 10.29, 16.859], [4.737, 0.999, 16.545], [5.234, 9.014, 16.262], [0.528, 7.26, 19.497], [4.622, 0.326, 20.929], [0.902, 8.428, 18.556], [3.238, 1.185, 17.117], [7.324, 6.005, 17.766], [9.536, 0.513, 16.128], [6.26, 4.901, 18.074], [7.101, 0.278, 16.355], [8.63, 3.455, 13.604], [8.479, 0.732, 17.146], [4.271, 5.872, 19.841], [6.68, 7.268, 18.299]]}, "run_times": ["melt and quench of 2 cells with the learned potential PET-MAD, 64 runs (170 atoms): 2,454 to 5,757 s each on 4 vCPUs (AMD EPYC, Intel Xeon).", "r²SCAN relaxation, 128 runs (170 atoms): 108 to 1,222 s each on 16 vCPUs (AMD EPYC, Intel Xeon).", "HSE06 single point, 4 runs (170 atoms): 408 to 921 s each on 16 vCPUs (AMD EPYC, Intel Xeon)."]}